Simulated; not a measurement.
{"formula": "GaAs", "space_group": "F-43m", "property": "a dopant's or impurity's charge states, levels and formation energy", "of": {"defect": "C on Ga's site"}, "series": ["Guests on Ga's site in GaAs (F-43m)", "C on Ga's site in different crystals"], "results": {"r²SCAN": {"method": {"name": "r²SCAN supercell at one k-point, searched from several starting structures in PBEsol, corrected for its size, and set against HSE06's band edges, with the energies of the states that are stable or nearly so from a larger supercell of 128 atoms at four k-points", "program": "VASP 6.6.1 for the supercells and the alignment of the band edges, and our DFT code for the host's permittivities, gap in HSE06 and competing phases, with our own scripts for the search, the relaxations and the size correction", "known_error": "As it's run here, 16 levels of single donors were 0.12 eV from measured ones on average, or 39% of their mean depth. It gave no value for 4 more, which may be the harder ones. The tests of the method as it's run here weren't blind: the calculation, and our rules for which values count, were refined after results on those cases had been seen, though nothing was fitted to them. With earlier builds and no larger supercell, a blind test missed our pass mark on 20 donors, whose depths were 0.15 eV from measured ones on average (75% of the mean depth). Formation energies were checked only for 8 interstitial 3d metals in Si, and were 0.43 eV (16%) from measured ones on average, and mostly too low.", "formation_energies": "They are VASP's, all raised by 0.02 eV, which is our DFT code's difference from it on single points at a charge of +1, each with its own elements. That is because VASP's PAW files here are lighter."}, "values": {"host_band_gap_in_HSE06_eV": 1.36, "stable_charges": [1, 0, -1], "transition_levels": [{"charges": "+1/0", "above_valence_band_eV": 0.91, "below_conduction_band_eV": 0.45}, {"charges": "0/-1", "above_valence_band_eV": 1.24, "below_conduction_band_eV": 0.12}], "formation_energy_with_fermi_level_at_valence_band_top_eV": {"+1": 3.37, "0": 4.28, "-1": 5.51, "-2": 7.23}, "formation_energy_with_fermi_level_in_mid_gap_eV": 4.04, "growth_for_these_energies": {"favours_the_defect": "most", "chemical_potentials_from_elements_at_0_K_eV": {"C": 0.0, "Ga": -0.9}, "in_equilibrium_with": ["elemental As", "elemental C"]}, "unpaired_electrons": {"+1": 0, "0": 1, "-1": 0}, "capture_of_a_carrier": {"check_of_the_relaxation_energy": {"method": "r²SCAN in VASP, on its own structures, corrected for each cell's size", "in_the_first_supercell_at_one_k_point_eV": 0.13, "in_128_atoms_with_four_k_points_eV": 0.13}, "charge_before": 0, "captures": "hole", "zero_phonon_line_eV": 0.91, "relaxation_energy_eV": 0.13, "mean_phonon_energy_meV": 25, "huang_rhys_factor": 5.3, "classical_barrier_to_nonradiative_capture_eV": 1.13, "emission_peak_if_radiative_eV": 0.78, "emission_width_at_300_K_eV": 0.2}}, "bader_charges": {"method": "Bader's partition of r²SCAN's density in our DFT code, on VASP's structures and spins, in units of e. They are usually much smaller than formal charges.", "by_the_cell's_charge": {"+1": {"guest": -0.79, "atom_that_it_replaces": 0.77, "nearest_neighbours": [{"element": "As", "count": 4, "mean_charge": -0.28, "in_the_perfect_crystal": -0.77}]}, "0": {"guest": -0.73, "atom_that_it_replaces": 0.77, "nearest_neighbours": [{"element": "As", "count": 4, "mean_charge": -0.34, "in_the_perfect_crystal": -0.77}]}, "−1": {"guest": -0.68, "atom_that_it_replaces": 0.77, "nearest_neighbours": [{"element": "As", "count": 4, "mean_charge": -0.39, "in_the_perfect_crystal": -0.77}]}}}, "second_code": {"method": "Our DFT code repeated the stable states in r²SCAN as single points on VASP's structures and spins, with its own PAW files and its own energies of the elements. It then searched each for a lower electronic state, with the spin free and the atoms held. The structures, the band edges, any change in a larger supercell and any hydrogen-like estimate are taken from the first calculation, so those aren't checked.", "levels_above_valence_band": {"(+1/0)": {"VASP_eV": 0.91, "dft_eV": 0.92, "difference_as_percent_of_the_gap": 0.6}, "(0/−1)": {"VASP_eV": 1.24, "dft_eV": 1.24, "difference_as_percent_of_the_gap": 0.4}}, "formation_energy_from_the_elements_in_mid_gap": {"VASP_eV": 4.92, "dft_eV": 4.95, "difference_as_percent": 0.5}, "search_by_charge": {"+1": "It found no state more than 0.05 eV lower.", "0": "It found no state more than 0.05 eV lower.", "−1": "It found no state more than 0.05 eV lower."}}, "g0w0": {"method": "Our DFT code ran G₀W₀ from r²SCAN, without spin–orbit coupling, on the host's own cell, with a k-mesh of 4×4×4, and on the defect's closed shells, with the supercell's 54 sites and one k-point. A closed shell's quasiparticle gives the level with the atoms held, and our own code corrects that for the cell's size, taking its charge as a point. VASP's energy of the relaxation that follows is added where an electron leaves, and subtracted where one arrives. A level that takes several electrons at once is the mean of its steps. These levels weren't converged in the cell's size or checked against measurements, and a d or f level can depend strongly on the functional from which G₀W₀ starts.", "host's_gap_eV": 1.41, "levels": {"(+1/0)": {"r²SCAN's_level_as_percent_of_HSE06's_gap": 67, "G₀W₀'s_level_above_its_valence_band_eV": 1.07, "as_percent_of_its_gap": 76, "steps": [{"from_charge": 1, "to_charge": 0, "G₀W₀'s_level_with_the_atoms_held_eV": 1.04, "r²SCAN's_relaxation_energy_eV": 0.19, "change_in_a_larger_supercell_eV": 0.23}]}, "(0/−1)": {"r²SCAN's_level_as_percent_of_HSE06's_gap": 91, "G₀W₀'s_level_above_its_valence_band_eV": 1.42, "as_percent_of_its_gap": 101, "steps": [{"from_charge": -1, "to_charge": 0, "G₀W₀'s_level_with_the_atoms_held_eV": 1.17, "r²SCAN's_relaxation_energy_eV": 0.1, "change_in_a_larger_supercell_eV": 0.16}]}}}}, "HSE06": {"method": {"name": "HSE06 supercell at one k-point, with the atoms relaxed from where r²SCAN left them after a search in PBEsol, and corrected for its size, with r²SCAN's changes of energy in a larger supercell of 128 atoms at four k-points", "program": "Our DFT code, after the semilocal runs in VASP 6.6.1, with our own scripts for the search, the relaxations and the size correction", "known_error": "As it's run here, 19 levels of single donors were 0.10 eV from measured ones on average, or 32% of their mean depth. It gave no value for 1 more, which may be the harder ones. The tests of the method as it's run here weren't blind: the calculation, and our rules for which values count, were refined after results on those cases had been seen, though nothing was fitted to them. With an earlier build of VASP, no larger supercell and the atoms held, a blind test missed our pass mark on 20 donors, whose depths were 0.13 eV from measured ones on average (59% of the mean depth)."}, "values": {"host_band_gap_eV": 1.36, "stable_charges": [1, 0], "transition_levels": [{"charges": "+1/0", "above_valence_band_eV": 1.06, "below_conduction_band_eV": 0.3}], "capture_of_a_carrier": {"check_of_the_relaxation_energy": {"method": "r²SCAN in VASP, on its own structures, corrected for each cell's size", "in_the_first_supercell_at_one_k_point_eV": 0.13, "in_128_atoms_with_four_k_points_eV": 0.13}, "charge_before": 0, "captures": "hole", "zero_phonon_line_eV": 1.06, "relaxation_energy_eV": 0.18, "mean_phonon_energy_meV": 26, "huang_rhys_factor": 6.9, "classical_barrier_to_nonradiative_capture_eV": 1.07, "emission_peak_if_radiative_eV": 0.88, "emission_width_at_300_K_eV": 0.24}}}, "DD-RSH-CAM": {"method": {"name": "DD-RSH-CAM supercell at one k-point, with the atoms relaxed from where r²SCAN left them after a search in PBEsol, and corrected for its size, with r²SCAN's changes of energy in a larger supercell of 128 atoms at four k-points", "program": "Our DFT code, after the semilocal runs in VASP 6.6.1, with our own scripts for the search, the relaxations and the size correction", "known_error": "As it's run here, 20 levels of single donors were 0.15 eV from measured ones on average, or 50% of their mean depth, and mostly too deep. The tests of the method as it's run here weren't blind: the calculation, and our rules for which values count, were refined after results on those cases had been seen, though nothing was fitted to them. With an earlier build of VASP, no larger supercell and the atoms held, a blind test missed our pass mark on 17 donors, whose depths were 0.19 eV from measured ones on average (79% of the mean depth)."}, "values": {"host_band_gap_eV": 1.57, "stable_charges": [1, 0, -1], "transition_levels": [{"charges": "+1/0", "above_valence_band_eV": 1.02, "below_conduction_band_eV": 0.55}, {"charges": "0/-1", "above_valence_band_eV": 1.33, "below_conduction_band_eV": 0.25}]}}}, "formation_energy_from_the_elements_in_mid_gap": {"about": "The guest comes from its element at 0 K, and any atom that it replaces returns to its own, so no compound limits their chemical potentials. The Fermi level is in the middle of HSE06's gap, and each method has its own lowest charge there. The elements have r²SCAN's structures and magnetic orders in each method, but for weak moments and moves worth under 0.05 eV, and any change that r²SCAN found in a larger supercell is added in each. Unless it's noted otherwise, the r²SCAN and rev-vdW-DF2 values are VASP's, shifted by our DFT code's difference from it on single points in r²SCAN. The HSE06 value comes from the same code and supercells as its levels, with no dispersion forces. The rev-vdW-DF2 value comes from single points in VASP on r²SCAN's structures and spins, at each charge within 0.5 eV of the lowest in r²SCAN. HSE06's and rev-vdW-DF2's formation energies haven't been checked against measurements.", "r²SCAN": {"program": "VASP, shifted towards our DFT code", "charge": 1, "energy_eV": 4.95}, "HSE06": {"program": "our DFT code", "charge": 1, "energy_eV": 4.94, "by_charge_with_fermi_level_at_valence_band_top_eV": {"+1": 4.27, "0": 5.32}}, "rev-vdW-DF2": {"program": "VASP, shifted towards our DFT code", "charge": 1, "energy_eV": 4.24}, "agreement": {"on_the_sign": "they agree", "spread_eV": 0.71, "spread_as_percent_of_the_mean_size": 15}}, "explaining_quantities": {"about": "These are for the first supercell, and the charges that came out stable, except those whose energy is only an estimate. Each functional relaxes from the last one's structure, and stops once it's predicted to gain under 8 meV more (16 in r²SCAN, after its first step), so distances may be a few hundredths of an Å off its own minimum, or still the last one's. One k-point can split bonds that should be equal, by as much as 6% for a soft centre in a narrow gap, and so a splitting of that size doesn't show a real distortion. A guest's move off its site may be false too. Orbitals are Kohn–Sham ones at the supercell's one k-point, which misses the band edges, and count from that functional's own valence-band top with no correction for the cell's charge, so they aren't transition levels. The nearest atoms needn't all be bonded.", "host_band_edges_on_r²SCAN's_structure_with_the_mean_potentials_aligned": {"r²SCAN": {"valence_band_top_eV": 0.0, "conduction_band_bottom_eV": 0.93}, "HSE06": {"valence_band_top_eV": -0.17, "conduction_band_bottom_eV": 1.19}}, "host_static_permittivity_in_r²SCAN_principal_values": [13.6, 13.6, 13.6], "r²SCAN": {"moments_and_shares": "within VASP's atomic spheres", "nearest_atoms_of_the_replaced_atom_Å": {"As": [2.45, 2.45, 2.45, 2.45]}, "by_charge": {"+1": {"nearest_atoms_Å": {"As": [2.12, 2.12, 2.14, 2.15]}, "guest_off_its_site_Å": 0.03, "largest_move_of_a_host_atom_Å": 0.33, "the_cell's_moment_μB": 0, "highest_filled_orbital": {"eV": -0.18, "percent_on_the_guest": 0}, "lowest_empty_orbital": {"eV": 0.75, "percent_on_the_guest": 19}}, "0": {"nearest_atoms_Å": {"As": [2.13, 2.14, 2.17, 2.18]}, "guest_off_its_site_Å": 0.03, "largest_move_of_a_host_atom_Å": 0.34, "the_cell's_moment_μB": 1, "moment_on_the_guest_μB": 0.16, "highest_filled_orbital": {"eV": 0.56, "percent_on_the_guest": 20}, "lowest_empty_orbital": {"eV": 0.91, "percent_on_the_guest": 19}}, "-1": {"nearest_atoms_Å": {"As": [2.13, 2.15, 2.21, 2.21]}, "guest_off_its_site_Å": 0.05, "largest_move_of_a_host_atom_Å": 0.36, "the_cell's_moment_μB": 0, "highest_filled_orbital": {"eV": 0.76, "percent_on_the_guest": 20}, "lowest_empty_orbital": {"eV": 1.7, "percent_on_the_guest": 8}}}}, "HSE06": {"moments_and_shares": "Hirshfeld's and Voronoi's, in our DFT code", "nearest_atoms_of_the_replaced_atom_Å": {"As": [2.45, 2.45, 2.45, 2.45]}, "by_charge": {"+1": {"nearest_atoms_Å": {"As": [2.12, 2.12, 2.14, 2.14]}, "guest_off_its_site_Å": 0.04, "largest_move_of_a_host_atom_Å": 0.34, "the_cell's_moment_μB": 0, "highest_filled_orbital": {"eV": -0.25, "percent_on_the_guest": 1}, "lowest_empty_orbital": {"eV": 1.19, "percent_on_the_guest": 14}}, "0": {"nearest_atoms_Å": {"As": [2.13, 2.13, 2.17, 2.18]}, "guest_off_its_site_Å": 0.02, "largest_move_of_a_host_atom_Å": 0.34, "the_cell's_moment_μB": 1, "moment_on_the_guest_μB": 0.17, "highest_filled_orbital": {"eV": 0.66, "percent_on_the_guest": 15}, "lowest_empty_orbital": {"eV": 1.33, "percent_on_the_guest": 14}}}}, "DD-RSH-CAM": {"moments_and_shares": "Hirshfeld's and Voronoi's, in our DFT code", "nearest_atoms_of_the_replaced_atom_Å": {"As": [2.45, 2.45, 2.45, 2.45]}, "by_charge": {"+1": {"nearest_atoms_Å": {"As": [2.11, 2.11, 2.13, 2.13]}, "guest_off_its_site_Å": 0.04, "largest_move_of_a_host_atom_Å": 0.34, "the_cell's_moment_μB": 0, "highest_filled_orbital": {"eV": -0.22, "percent_on_the_guest": 1}, "lowest_empty_orbital": {"eV": 1.15, "percent_on_the_guest": 13}}, "0": {"nearest_atoms_Å": {"As": [2.12, 2.13, 2.16, 2.17]}, "guest_off_its_site_Å": 0.02, "largest_move_of_a_host_atom_Å": 0.35, "the_cell's_moment_μB": 1, "moment_on_the_guest_μB": 0.18, "highest_filled_orbital": {"eV": 0.58, "percent_on_the_guest": 14}, "lowest_empty_orbital": {"eV": 1.31, "percent_on_the_guest": 14}}, "-1": {"nearest_atoms_Å": {"As": [2.13, 2.14, 2.21, 2.21]}, "guest_off_its_site_Å": 0.05, "largest_move_of_a_host_atom_Å": 0.36, "the_cell's_moment_μB": 0, "highest_filled_orbital": {"eV": 0.75, "percent_on_the_guest": 14}, "lowest_empty_orbital": {"eV": 2.18, "percent_on_the_guest": 10}}}}}, "structure": {"host": {"relaxed_in": "r²SCAN", "relaxed_by": "our DFT code", "cell": {"a": 5.668}, "sites": [["Ga", "4a", 0, 0, 0], ["As", "4c", 0.25, 0.25, 0.25]], "starting_structure": "a measured one from the Crystallography Open Database"}, "defect_in_r²SCAN": {"supercell_vectors_Å": [[-8.502, 0.0, 8.502], [0.0, 8.502, 8.502], [-8.502, 8.502, 0.0]], "the_16_nearest_atoms_from_the_guest_by_charge_Å": {"+1": [["As", 1.23, -1.21, -1.23], ["As", -1.24, -1.21, 1.23], ["As", 1.23, 1.26, 1.23], ["As", -1.23, 1.26, -1.23], ["Ga", 0.03, -2.78, 2.81], ["Ga", 2.81, -2.78, 0.03], ["Ga", -2.81, -2.78, -0.04], ["Ga", -0.04, -2.78, -2.81], ["Ga", -2.8, 0.08, 2.79], ["Ga", 2.8, 0.08, -2.8], ["Ga", 2.8, -0.01, 2.8], ["Ga", -2.8, -0.01, -2.81], ["Ga", -0.05, 2.82, 2.79], ["Ga", -2.79, 2.82, 0.05], ["Ga", 2.79, 2.82, -0.05], ["Ga", 0.05, 2.83, -2.8]], "0": [["As", 1.21, 1.27, 1.21], ["As", -1.22, 1.26, -1.22], ["As", 1.27, -1.2, -1.29], ["As", -1.3, -1.21, 1.27], ["Ga", 2.77, 0.0, 2.78], ["Ga", 2.79, -2.77, -0.02], ["Ga", -0.02, -2.77, 2.79], ["Ga", 0.0, -2.77, -2.8], ["Ga", -2.79, 0.0, -2.78], ["Ga", -2.81, -2.77, 0.0], ["Ga", 2.78, 2.81, -0.04], ["Ga", -0.04, 2.81, 2.78], ["Ga", 0.03, 2.81, -2.79], ["Ga", -2.8, 2.8, 0.04], ["Ga", 2.8, 0.02, -2.81], ["Ga", -2.82, 0.01, 2.8]], "-1": [["As", 1.19, 1.31, 1.19], ["As", -1.22, 1.29, -1.21], ["As", 1.29, -1.19, -1.34], ["As", -1.35, -1.19, 1.29], ["Ga", 2.75, 0.04, 2.75], ["Ga", -0.07, -2.74, 2.77], ["Ga", 2.78, -2.74, -0.07], ["Ga", -2.78, 0.03, -2.78], ["Ga", 0.04, -2.75, -2.81], ["Ga", -2.82, -2.75, 0.04], ["Ga", -0.03, 2.82, 2.76], ["Ga", 2.77, 2.82, -0.03], ["Ga", 0.01, 2.81, -2.79], ["Ga", -2.79, 2.81, 0.01], ["Ga", 2.81, -0.01, -2.84], ["Ga", -2.84, -0.01, 2.81]]}}}, "notes": {"on all the methods": ["Charges from +1 to −3 were calculated, in a supercell of 54 atoms whose images lie 12.0 Å apart. There, at one mean-value k-point, away from Γ, VASP relaxed 47 defect structures with PBEsol, and then, with r²SCAN, the best at each charge that the defect held. A relaxation stops, often at its first step in the second functional, once it is predicted to gain under 4 meV more in the first or 8 meV in the second (16 after its first step), and that gain is counted. One that runs out of steps may have up to 50 meV left. The size correction (after Kumagai and Oba) uses a static permittivity of 13.6. Of the structures in PBEsol, 24 began from random distortions, at charges of +1, 0, −1 and −2. Where PBEsol left other forms near the best there, the lowest few were relaxed in r²SCAN too. Last, four in PBEsol began from the best structure of a nearby charge. That stage found no clearly lower state that is counted.", "Only the nearest neighbours are listed, so longer bonds may be left out.", "Every value leaves out spin–orbit coupling, which in r²SCAN narrows the host's gap by 0.11 eV (11%).", "The host was relaxed with its symmetry kept. On a coarser k-mesh that both codes took, VASP's gap with the supercell's PAW files differs from our DFT code's in HSE06 by −0.016 eV (−1.2%), and in DD-RSH-CAM by −0.075 eV (−4.7%). The conduction-band bottom is set by our DFT code's gap, so depths below it from VASP's cells would change by as much against VASP's own.", "DD-RSH-CAM's share of exact exchange comes from the electronic permittivity in r²SCAN, and wasn't made self-consistent. Fitted to the screening in the random-phase approximation on r²SCAN's bands, its inverse range is 1.20 Å⁻¹.", "The search can still miss a lower structure. In 91 settled defects of a random sample, twelve further random starting structures at each charge that they held lowered the least energy at some Fermi level by over 0.1 eV in 11, in r²SCAN's first supercell. The median of those falls was 0.4 eV (17% of the gap), and the largest 1.9 eV. Counting unstable charges too, 27 of 424 states fell by over 0.1 eV. This record's values include no such further random structures.", "To scale any error here, 0.1 eV is 7.4% of this crystal's gap in HSE06. The tests and other runs of ours that the methods' notes cite mostly used earlier builds of the programs."], "on r²SCAN": ["Aligned by the mean electrostatic potential, HSE06's valence-band top lies 0.17 eV below r²SCAN's, and its conduction-band bottom 0.25 eV above r²SCAN's, whose gap is 0.93 eV with the supercell's settings. Unless it is said below, a deep level stays put while those edges move, so its depth changes by that edge's shift.", "With r²SCAN, VASP also relaxed the states that are stable or nearly so in a larger supercell, of 128 atoms whose images lie 16.0 Å apart, and corrected them likewise. That changed their energies by −0.20 eV at +1, +0.03 eV at 0 and +0.18 eV at −1. In that cell they and the perfect crystal were last relaxed with four k-points in place of one, which by itself changed their energies by up to 0.08 eV. The results include those changes, while the structures and the relaxation that follows a capture are the first cell's. Any other charge takes the change of the nearest one that was repeated. Counting from the valence-band top, the first cell alone gave (+1/0) at 0.68 eV; (0/−1) at 1.08 eV. A still larger cell might move (+1/0), (0/−1) and the formation energy by up to as much again, either way.", "At a charge of +1, it has 4 As at 2.13 Å, where Ga had 4 As at 2.45 Å. At a charge of 0, with one unpaired electron, it has 4 As at 2.13 to 2.18 Å, where Ga had 4 As at 2.45 Å. At a charge of −1, it has 4 As at 2.13 to 2.21 Å, where Ga had 4 As at 2.45 Å.", "At a charge of 0 the defect can capture a hole from the valence-band top, which frees 0.91 eV. The atoms then move, by 1.7 amu^½ Å in mass-weighted distance, and give 0.13 eV to phonons, so the emission peaks at 0.78 eV. Of that relaxation, 0.02 eV is the correction for the cell's size, mostly for the ions' polarisation beyond it. The motion and its forces are only those within the cell. By the forces that set off that motion, the phonons' mean energy is 25 meV, and so the Huang–Rhys factor is 5.3. That makes the band 0.14 eV wide at half its height in the cold, and 0.20 eV at 300 K. The two states' parabolas cross 1.1 eV up, which is the classical barrier to capture without light. Any error in HSE06's gap passes into these energies. Stiff modes rule the phonons' mean energy, so the Huang–Rhys factor is a lower bound. In our tests of an earlier version of this method in GaN, emission peaks were 0.15 to 0.9 eV too low, or 4 to 26% of its gap.", "These further numbers aren't settled. At a charge of 0 the search for a trapped electron found one that is bound by 0.59 eV, but only 20% of it lies on its leading atom. The distortion that traps the electron costs 0.17 eV, so that its light would peak at 0.59 eV.", "With the Fermi level at the valence-band top, the formation energy is 9.43 eV at a charge of −3. By these runs that charge is never stable, and in a larger cell the defect may not keep it.", "At a charge of −2, where it isn't stable, the last carriers may be the band's own, which only so small a cell holds near the defect. The level (0/−1) lies inside r²SCAN's own conduction band, and would leave the gap if it moved with that edge to HSE06's.", "The chemical potentials rest on energies at 0 K in r²SCAN, by our DFT code, of the elements, the host and any competing phases, each relaxed within its symmetry and searched for lower magnetic states in small cells. Those phases were picked from lists of known and predicted crystals by earlier calculations and learned potentials' estimates, so one may have been missed. Unmeasured cells that seem to be only the host with a little of the guest weren't counted."], "on HSE06": ["Our DFT code then relaxed the perfect cell and five of the defect's structures in HSE06, on the same lattice. The perfect cell's atoms hardly moved. The valence-band top is the perfect cell's highest level, moved by HSE06's step from its k-point to the true top, and the gap of 1.4 eV is HSE06's by our DFT code.", "At each structure's end our DFT code searched for a lower electronic state, with the net spin free. The atoms were held in that search, so it can miss a state that is lower only once they have moved. For the states that count it found none more than 0.03 eV lower.", "With r²SCAN, VASP also relaxed the states that are stable or nearly so in a larger supercell, of 128 atoms whose images lie 16.0 Å apart, and corrected them likewise. That changed their energies by −0.20 eV at +1, +0.03 eV at 0 and +0.18 eV at −1. In that cell they and the perfect crystal were last relaxed with four k-points in place of one, which by itself changed their energies by up to 0.08 eV. HSE06 wasn't run in that cell, and its energies at those charges are given the same changes. A still larger cell might move a level by up to as much again, either way. Any other charge takes the change of the nearest one that was repeated.", "As the Fermi level rises through the gap, the defect's charge goes from +1 to 0. (+1/0) lies 1.06 eV above the valence-band top and 0.30 eV below the conduction-band bottom. No negative state was found to be stable in the gap (though −1 misses by under 0.01 eV).", "Counting from the valence-band top, the study from r²SCAN's energies, in the same gap, has (+1/0) at 0.91 eV; (0/−1) at 1.24 eV.", "At a charge of +1, it has 4 As at 2.13 Å, where Ga had 4 As at 2.45 Å. At a charge of 0, with one unpaired electron and 41% of the atoms' spin on one C and two As, it has 4 As at 2.13 to 2.18 Å, where Ga had 4 As at 2.45 Å.", "The defect's own relaxation in HSE06 gained 0.01 eV at +1, 0.00 eV at 0, 0.00 eV at −1, 0.01 eV at −2 and 0.02 eV at −3.", "At a charge of 0 the defect can capture a hole from the valence-band top, which frees 1.06 eV. The atoms then move, by 1.8 amu^½ Å in mass-weighted distance, and give 0.18 eV to phonons, so the emission peaks at 0.88 eV. Of that relaxation, 0.02 eV is the correction for the cell's size, mostly for the ions' polarisation beyond it. The motion and its forces are only those within the cell. By the forces that set off that motion, the phonons' mean energy is 26 meV, and so the Huang–Rhys factor is 6.9. That makes the band 0.16 eV wide at half its height in the cold, and 0.24 eV at 300 K. The two states' parabolas cross 1.1 eV up, which is the classical barrier to capture without light. Any error in HSE06's gap passes into these energies. Stiff modes rule the phonons' mean energy, so the Huang–Rhys factor is a lower bound. This hybrid's light, as it's calculated here, wasn't checked against measurement."], "on DD-RSH-CAM": ["Our DFT code then relaxed the perfect cell and five of the defect's structures in DD-RSH-CAM, on the same lattice. The perfect cell's atoms hardly moved. The valence-band top is the perfect cell's highest level, moved by DD-RSH-CAM's step from its k-point to the true top, and the gap of 1.6 eV is DD-RSH-CAM's by our DFT code. DD-RSH-CAM's share of exact exchange falls from 100% at short range to 9% at long range, which is the inverse of the crystal's electronic permittivity, and is half way between at 0.4 Å.", "At each structure's end our DFT code searched for a lower electronic state, with the net spin free. The atoms were held in that search, so it can miss a state that is lower only once they have moved. For the states that count it found none more than 0.03 eV lower.", "With r²SCAN, VASP also relaxed the states that are stable or nearly so in a larger supercell, of 128 atoms whose images lie 16.0 Å apart, and corrected them likewise. That changed their energies by −0.20 eV at +1, +0.03 eV at 0 and +0.18 eV at −1. In that cell they and the perfect crystal were last relaxed with four k-points in place of one, which by itself changed their energies by up to 0.08 eV. DD-RSH-CAM wasn't run in that cell, and its energies at those charges are given the same changes. A still larger cell might move a level by up to as much again, either way. Any other charge takes the change of the nearest one that was repeated.", "Counting from the valence-band top, the study from r²SCAN's energies, in HSE06's gap of 1.4 eV, has (+1/0) at 0.91 eV; (0/−1) at 1.24 eV. That puts (+1/0) 0.45 eV and (0/−1) 0.12 eV below HSE06's conduction-band bottom.", "At a charge of +1, it has 4 As at 2.12 Å, where Ga had 4 As at 2.45 Å. At a charge of 0, with one unpaired electron and 41% of the atoms' spin on one C and two As, it has 4 As at 2.12 to 2.17 Å, where Ga had 4 As at 2.45 Å. At a charge of −1, it has 4 As at 2.13 to 2.21 Å, where Ga had 4 As at 2.45 Å.", "The defect's own relaxation in DD-RSH-CAM gained 0.01 eV at +1, 0.01 eV at 0, 0.01 eV at −1, 0.03 eV at −2 and 0.03 eV at −3.", "The atoms then move, by 1.8 amu^½ Å in mass-weighted distance, and give 0.19 eV to phonons, so the emission peaks at 0.82 eV. Of that relaxation, 0.02 eV is the correction for the cell's size, mostly for the ions' polarisation beyond it. The motion and its forces are only those within the cell. By the forces that set off that motion, the phonons' mean energy is 26 meV, and so the Huang–Rhys factor is 7.3. That makes the band 0.17 eV wide at half its height in the cold, and 0.24 eV at 300 K. The two states' parabolas cross 0.88 eV up, which is the classical barrier to capture without light. Any error in DD-RSH-CAM's gap passes into these energies. Stiff modes rule the phonons' mean energy, so the Huang–Rhys factor is a lower bound. This hybrid's light, as it's calculated here, wasn't checked against measurement."]}, "run_times": ["HSE06 single point, with a search for lower states, in our DFT code (54 atoms): 215 s on 8 vCPUs (AMD EPYC).", "HSE06 relaxation, with a search for lower states, in our DFT code (54 atoms): 106 s on 8 vCPUs (AMD EPYC).", "HSE06 band edges of the host in our DFT code (2 atoms): 6 s on 16 vCPUs (AMD EPYC).", "HSE06 relaxation, with a search for lower states, in our DFT code, 5 runs (54 atoms): 13 to 26 s each on one H200.", "DD-RSH-CAM single point, with a search for lower states, in our DFT code (54 atoms): 335 s on 8 vCPUs (AMD EPYC).", "DD-RSH-CAM relaxation, with a search for lower states, in our DFT code (54 atoms): 195 s on 8 vCPUs (AMD EPYC).", "DD-RSH-CAM band edges of the host in our DFT code (2 atoms): 8 s on 16 vCPUs (AMD EPYC).", "DD-RSH-CAM relaxation, with a search for lower states, in our DFT code, 5 runs (54 atoms): 18 to 31 s each on one H200.", "HSE06 single point, with a search for lower states, in our DFT code (54 atoms): 9 s on one H200.", "DD-RSH-CAM single point, with a search for lower states, in our DFT code (54 atoms): 13 s on one H200.", "HSE06 single point of a reference in our DFT code, 2 runs (4 atoms): 16 to 28 s each on 8 vCPUs (AMD EPYC).", "r²SCAN single point, with a search for lower states, in our DFT code, 4 runs (54 atoms): 30 to 82 s each on 8 vCPUs (AMD EPYC).", "r²SCAN single point of a reference in our DFT code, 2 runs (4 atoms): 4 s each on 8 vCPUs (AMD EPYC).", "G₀W₀ of the host in our DFT code (2 atoms): 6 s on 16 vCPUs (AMD EPYC).", "G₀W₀ of a doped supercell in our DFT code, 2 runs (54 atoms): 145 to 147 s each on 16 vCPUs (Intel Xeon)."]}